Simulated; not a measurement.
{"formula": "MgCN2", "space_group": "R-3m", "property": "point defect", "of": {"defect": "interstitial Cu"}, "method": {"name": "r²SCAN supercell at one k-point, searched from several starting structures in PBEsol, relaxed in VASP, given its energies by single points in our DFT code, corrected for its size, and set against HSE06's band edges", "program": "VASP 6.6.1 for the supercells' structures, with our DFT code for their energies, our DFT code for the band edges and the permittivity, and pydefect 0.10.1 for the correction", "known_error": "This sort of defect wasn't checked systematically, but donors' levels deeper than 0.1 eV were 0.4 eV from measured ones on average, and anion vacancies' 0.6 eV; formation energies were 0.5 eV off for Schottky and Frenkel pairs, nearly all in halides, and a like calculation of neutral oxygen vacancies was 0.8 eV off. All those tests but the oxygen vacancies' had VASP's energies for the supercells, and not our DFT code's. The cells weren't relaxed again in our DFT code, which would usually change the energies only slightly. A capture's relaxation and emission peak are more sensitive to that."}, "notes": ["Charges from +3 to −1 were calculated, in a supercell of 60 atoms whose images lie 9.5 Å apart. There, at one mean-value k-point, away from Γ, VASP relaxed ten defect structures with PBEsol, and then, with r²SCAN, the best at each charge that the defect held. A relaxation stops, often at its first step in the second functional, once it is predicted to gain under 4 meV more in the first or 8 meV in the second, and that gain is counted. One that runs out of steps may have up to 50 meV left. The size correction (after Kumagai and Oba) uses a static permittivity of 6.1 to 12.1 by axis.", "Where Cu has a partly filled d or f shell, its levels are less sure, since r²SCAN misplaces such a shell.", "Each charge's spin was chosen in PBEsol, at a k-point that splits degenerate levels, so a higher one may be the true one. Only its likeliest places were calculated, so a lower one may have been missed. Only the nearest neighbours are listed, so longer bonds may be left out. HSE06 often makes so wide a gap too narrow, by a few tenths of an eV or, in the widest, by over 2 eV, so levels may lie further from one edge or both than is given, and one just inside the true gap may be missed. The edges' error also passes into the formation energies of charged states, and of those with a shallow or localised carrier.", "The remaining notes are on the crystal's structure and ground state.", "The gap in r²SCAN is typically 20 to 30% too narrow, by our tests."], "caution": "Some of these results are doubtful; see the notes after them.", "values": {"host_band_gap_eV": 5.08, "stable_charges": [1, -1], "transition_levels": [{"charges": "+1/-1", "above_valence_band_eV": 3.56, "below_conduction_band_eV": 1.52}], "formation_energy_with_fermi_level_at_valence_band_top_eV": {"+2": 1.5, "+1": 1.4, "0": 5.1, "-1": 8.52}, "formation_energy_with_fermi_level_in_mid_gap_eV": 3.94, "growth_for_these_energies": {"favours_the_defect": "most", "chemical_potentials_from_elements_at_0_K_eV": {"Cu": 0.0}, "in_equilibrium_with": ["elemental Cu"]}, "capture_of_a_carrier": {"charge_before": -1, "captures": "hole", "zero_phonon_line_eV": 3.43, "relaxation_energy_eV": 1.09, "mean_phonon_energy_meV": 105, "huang_rhys_factor": null, "classical_barrier_to_nonradiative_capture_eV": null, "emission_peak_if_radiative_eV": 2.33, "emission_width_at_300_K_eV": 0.81}}, "structure": {"cell": {"a": 3.264, "c": 14.125}, "sites": [["Mg", "3a", 0, 0, 0], ["C", "3b", 0, 0, 0.5], ["N", "6c", 0, 0, 0.4134]], "relaxed_in": "r²SCAN", "starting_structure": "a calculated one from the Materials Project"}, "ground_state": {"method": "r²SCAN", "program": "our DFT code", "energy_above_hull_meV_per_atom": 0, "magnetic_order": "none"}, "notes_on_the_results": {"notes": ["Aligned by the mean electrostatic potential, HSE06's valence-band top lies 0.53 eV below r²SCAN's, and its conduction-band bottom 0.26 eV above r²SCAN's, whose gap is 4.29 eV with the supercell's settings. Unless it is said below, a deep level stays put while those edges move, so its depth changes by that edge's shift.", "The formation energies and levels are from single points in our DFT code with r²SCAN, at the same k-point, on the structures that VASP relaxed: the perfect cell's and the defect's at charges of +3, +2, +1, 0 and −1. The elements' energies are our DFT code's too, as the chemical potentials are. The structures, the spins, the orbitals that decide which states count and the relaxation that follows a capture are VASP's. So are r²SCAN's own gap and band edges above, and the energy by which the perfect crystal traps a carrier, which therefore compares only roughly with the energies here.", "The level (+1/−1) takes more than one electron at once (negative U), and there the charge 0 lies 0.13 eV higher.", "At a charge of +1, it has 4 N at 1.98 to 2.12 Å and 3 C at 2.37 Å. At a charge of −1, it has 3 C at 1.88 Å, 3 N at 2.06 Å and 3 Mg at 2.60 Å.", "At a charge of −1 the defect can capture a hole from the valence-band top, which frees 3.43 eV. The atoms then move, by 1.2 amu^½ Å in mass-weighted distance, and give 1.09 eV to phonons, so the emission peaks at 2.33 eV. Of that relaxation, 0.39 eV is the correction for the cell's size, mostly for the ions' polarisation beyond it. The motion and its forces are only those within the cell. By the forces that set off that motion, the phonons' mean energy is 105 meV. That makes the band 0.80 eV wide at half its height in the cold, and 0.81 eV at 300 K. The classical barrier to capture and the Huang–Rhys factor are too sensitive to the small forces that were left on the initial structure to be given. Any error in HSE06's gap passes into these energies. This capture is at the level (0/−1), 3.43 eV above the valence-band top and 1.66 eV below the conduction-band bottom. That isn't among the levels above, since the state at a charge of 0 misses being stable by 0.13 eV where it comes nearest. In that state, with one unpaired electron and 72% of the atoms' spin on one Cu and six N, it has 3 C at 1.98 Å, 3 N at 2.05 Å and 3 Mg at 2.62 Å. Stiff modes rule the phonons' mean energy, so a Huang–Rhys factor made from it would be a lower bound. The hole is taken from its band's edge, though by this method it first traps itself in this crystal, by 0.18 eV, which would lower the zero-phonon line by as much. In our tests in GaN, this method's emission peaks were 0.15 to 0.9 eV too low.", "With the Fermi level at the valence-band top, the formation energy is 3.32 eV at a charge of +3. By these runs that charge is never stable, and in a larger cell the defect may not keep it.", "The remaining notes are on the crystal's structure and ground state.", "Learned potentials relaxed some other structures of this formula and put them higher, and DFT didn't calculate them, so one may still be lower."]}, "run_times": {"this_property": ["Our DFT code, r²SCAN single point, 7 runs: from 2 s (4 atoms, 196 k-points) to 36 s (60 atoms, 1 k-point) on 4 vCPUs, summing to 2.5 min.", "Our DFT code, HSE06 single point with band energies (4 atoms, 108 k-points, bands at 3 k-points): 5 s on 16 vCPUs (AMD EPYC).", "Our DFT code, r²SCAN single point with band energies (4 atoms, 392 k-points, bands at 4 k-points): 2 s on 4 vCPUs (AMD EPYC).", "Our DFT code, r²SCAN DFPT Γ-point phonons, permittivity and Born charges with their ground state (4 atoms, 196 k-points, 196-point k-mesh for the density and further k-points of its own for the field's response): 5 s on 4 vCPUs (AMD EPYC).", "pydefect, finite-size charge corrections, 13 runs: 1 to 2 s each on 4 vCPUs (AMD EPYC), summing to 25 s.", "Its runs, timed or not, include those on the perfect crystal, and any on an element, but not those behind its hull of competing phases."]}}